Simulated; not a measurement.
{"formula": "Ag2Cu3F8", "space_group": "P-1", "property": "magnetic ordering temperature, exchange couplings and magnons", "method": {"name": "r²SCAN+U (U = 3 eV on Cu) fit to collinear orders' energies, with a classical Monte Carlo", "program": "The DFT code and UppASD 6.0.2", "known_error": "Our tests had too few crystals with such spins to give its error."}, "notes": ["These values belong to the calculated collinear order, which may well not be the real one, and another order would have others.", "The couplings are from the energies of collinear orders, with the relaxed crystal held. 23 runs were made, in cells of up to 52 atoms. The k-meshes have 16 to 30 points.", "The Curie–Weiss temperature is much rougher than an ordering temperature, and can have the wrong sign where couplings compete.", "With the same couplings, quantum spins S would have mean-field and Curie–Weiss temperatures (S + 1)/S times as large as these classical ones.", "With a U the couplings and magnons may still be too strong. Classical spins order too low, which can hide that in the temperature.", "An element's sites are numbered as they come in the structure.", "The remaining notes are on the crystal's structure and ground state.", "In our tests on five chlorides and bromides, the gap in r²SCAN with a U was up to 1.5 eV too narrow. We have tested no fluoride, whose gap may be several eV too narrow.", "r²SCAN+U can choose the wrong magnetic order, or give one to a crystal that really has none.", "Where Cu is beyond divalent, the gap and the moments can be false: r²SCAN with a U gave both to LaCuO₃, whose films are paramagnetic metals (Wang et al., arXiv:2504.07369, 2025).", "With a U, an order of the d orbitals can distort a crystal far more than it really does."], "caution": "Some of these results are doubtful; see the notes after them.", "structure": {"cell": {"a": 5.441, "b": 6.174, "c": 6.23, "alpha": 116, "beta": 107.43, "gamma": 91.08}, "sites": [["Ag", "2i", 0.1681, 0.7138, 0.4326], ["Cu", "1a", 0, 0, 0], ["Cu", "2i", 0.4876, 0.7456, 0.0035], ["F", "2i", 0.1019, 0.6899, 0.8103], ["F", "2i", 0.1228, 0.1318, 0.8173], ["F", "2i", 0.4317, 0.0551, 0.2192], ["F", "2i", 0.4755, 0.5614, 0.2252]], "relaxed_in": "r²SCAN+U (U = 3 eV on Cu)", "starting_structure": "a calculated one from the Alexandria database"}, "values": {"curie_temperature_K": null}, "ground_state": {"method": "r²SCAN+U", "program": "dft", "energy_above_hull_meV_per_atom": 33, "magnetic_order": "ferromagnetic", "kind_of_order_is_decided_in_this_method": false}, "notes_on_the_results": {"notes": ["Without a U, this fit gave KCuF₃ five times its measured temperature, so with spins on Cu none of the figures below is given as a value.", "They are fitted to E = −Σ J e·e over pairs of unit vectors, so a positive J favours parallel spins. There are 16 couplings, out to 6.2 Å, which take in those of longer bonds. Of the couplings, 5 are too small to tell from none, and taken as none. The fit has no separate term for 2 bonds within that reach, the shortest at 6.23 Å, so their couplings are either missing or taken in by others. The fit misses the energies by 0.03 meV per spin, where those energies span 1.2 meV per spin. So large a misfit could hide weak couplings that matter, so the results are rough. The spins are Cu1 1.0 and Cu2 1.0 μB, by the orders' net moments. One of the orders lies 0.26 meV per spin below the calculated order.", "The chief couplings in meV, each with the first atom's number of such neighbours: Cu2–Cu2 +0.25 (1 at 3.02 Å), +0.19 (1 at 3.16 Å), −0.11 (1 at 6.04 Å), −0.07 (1 at 6.22 Å); Cu1–Cu2 +0.46 (2 at 3.11 Å), −0.06 (2 at 3.18 Å), +0.04 (2 at 5.26 Å), −0.03 (2 at 5.42 Å), −0.05 (2 at 5.45 Å); Cu1–Cu1 −0.05 (2 at 5.44 Å), −0.26 (2 at 6.17 Å).", "All of one atom's couplings add up to: Cu1 +0.07, Cu2 +0.61 meV.", "Cooled in UppASD, the model ends in a spiral or canted state, 0.26 meV per spin below this order. That gain is 54.4% of the cooled state's energy. In that state the Cu2–Cu2 pairs at 3.16 Å that are parallel in this order have a mean cosine of −0.91, and the Cu1–Cu1 pairs at 6.17 Å that are parallel in this order have a mean cosine of −1.00.", "In a classical Monte Carlo (UppASD) the cooled state orders at 2.1 K, against 4.3 K in mean field. That state isn't the collinear order that was calculated. The Curie–Weiss temperature is +1.7 K for these classical spins.", "The remaining notes are on the crystal's structure and ground state.", "The crystal's relaxation began in space group C2/m with 13 atoms in the primitive cell, and didn't keep that symmetry.", "The magnetic order is undecided, since the lowest states are too close to rank with confidence.", "The gap depends on the order: in r²SCAN+U and on the same k-points, another state, with opposed spins and no net moment, has a gap that is 0.12 eV wider."]}, "run_times": {"this_property": ["r²SCAN+U single point, 23 runs (spin-polarised): from 12 s (26 atoms, 30 k-points) to 46 s (52 atoms, 16 k-points) on 16 vCPUs (AMD EPYC), summing to 11 min.", "UppASD, classical Heisenberg Monte Carlo temperature scan with the model's ground state (6 spins and 32 couplings per cell, supercells of some thousands of spins): 56 s on 16 vCPUs (AMD EPYC).", "Together these used 3.2 vCPU-hours."]}}